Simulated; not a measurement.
{"material": "amorphous SiO₂/largely crystalline HfO₂ with an oxide layer of 75% Pa and 25% Ga", "family": "dipole layers between amorphous silica and largely crystalline hafnia", "design": {"dopant": "Pa", "codopant": "Ga", "share": 25}, "added_cations_1e14_per_cm2": {"Ga": 1.81, "Pa": 5.44}, "method": "Learned potentials made this structure. NEP89 quenched the two films, and PET-MAD relaxed them, and then, with every mass set to 25 u, melted the middle of the stack at 5000 K, held it at 3200 K for 4.5 ps, cooled it to 1400 K in 9 ps and then to 100 K, and relaxed it. r²SCAN at 500 eV (PAW, Γ point, dipole correction) then relaxed it for up to 12 steps, towards 0.12 eV/Å. Atoms tagged 0 stayed where the potentials put them, and those tagged 2 moved as one body. The undoped stacks' and crystalline oxides' values were calculated beforehand in the DFT code, with the same PAW files. A threshold shift is the vacuum step of a blank, which is the same stack with a layer of HfO₂, less this stack's.", "check_against_measurements": "This method missed its check: for six elements, differences between mean shifts were 0.32 V off, where 0.25 was allowed and predicting no change gives 0.44. That supports a large change's direction, and not its size. The other quantities are unchecked. No measured shift was compared for Ga. No measured shift was compared for Pa.", "limits": "There is no silicon channel, gate metal or fixed charge, and the layer was put at the interface by hand. The potentials have no explicit long-range electrostatics. PET-MAD's energies favour large dipoles more than r²SCAN's do, so it probably exaggerates differences between layers. The slab's free faces can set its gap. The melt's height is fixed by an assumed volume for each oxide, which the added thickness mostly repeats.", "note": "This is one small glass. Its step scatters from glass to glass by 0.6 to 1.2 V, depending on the layer, so only the mean of many is a prediction. A state's shares are as the DFT code divides it among the atoms, and another division would give other shares.", "zero_of_the_shifts": "The blank only adds HfO₂ to HfO₂, which should shift nothing, yet its vacuum step lies 0.26 ± 0.05 V from that of the stack with no layer, for an unknown cause. So the zero of these shifts is unsure by about that much, and those from the blank were mostly more negative than the measured ones. This layer's mean shift is negative from the blank and positive from the stack with no layer, so the calculation doesn't show which way it moves a threshold.", "threshold_shift_of_all_cells_V": {"mean": -0.136, "standard_error": 0.065, "cells": 128, "mean_from_the_stack_with_no_layer": 0.129}, "r2SCAN": {"vacuum_step_hafnia_less_silica_eV": -0.795, "slab_gap_eV": 2.772, "highest_filled_state_shares": {"Si": 0.0, "O": 0.95, "Hf": 0.05, "Pa": 0.0, "Ga": 0.0}, "lowest_empty_state_shares": {"Si": 0.0, "O": 0.11, "Hf": 0.0, "Pa": 0.89, "Ga": 0.0}, "threshold_shift_V": -1.118, "largest_force_left_eV_per_angstrom": 0.118, "dopants": {"Ga": {"effective_coordination_number": 4.3, "oxygen_bond_angstrom": 1.891, "share_of_its_oxygens_on_Si": 0.38, "share_of_its_oxygens_on_Hf": 0.38}, "Pa": {"effective_coordination_number": 4.97, "oxygen_bond_angstrom": 2.155, "share_of_its_oxygens_on_Si": 0.35, "share_of_its_oxygens_on_Hf": 0.38}}, "Si_O_Si_bridges": 42, "oxygens_on_one_Si": 12, "O_O_bonds": 0}, "structure_from_the_learned_potentials": {"cell_angstrom": [10.5, 10.5, 30.0], "elements": "Si Si O O O O Si Si O Si Si Si O O Si O O O O O Si Si Si O Si Si O O Si Si O Si O O O O O Si Si O O O O O O O O O O O Si O Si O O O Si O O O Si O O O O O O O O Si Si O O O O O O O O Hf Hf O Hf Hf O O Hf O O Hf Hf O O O Hf O O O O O O O Hf O O Hf Hf Hf Hf O O Hf Hf O O O Hf Hf O O O O O O Hf O O Hf Hf O O O O Hf O O Hf O O O Hf O Hf O O O Pa O O O O O O Pa Pa O O Pa O Ga O Pa O O O O Ga O Pa O", "tags": "01010001011101111101010101100000111011110001101110110101101000011001101012222211222222211221121212121111111222211221222111212212121221111122111111111111111111111111111111", "positions_angstrom": [[0.085, 1.847, 6.561], [1.064, 8.174, 9.588], [5.733, 1.923, 9.224], [2.294, 9.979, 13.123], [9.48, 2.924, 5.93], [9.494, 8.159, 6.501], [8.336, 3.964, 6.557], [2.152, 8.62, 12.307], [6.788, 7.422, 6.271], [3.419, 0.523, 13.609], [6.904, 1.6, 10.27], [4.864, 9.011, 15.483], [6.843, 3.628, 5.982], [5.656, 6.165, 11.935], [4.985, 7.603, 11.517], [2.819, 1.594, 14.675], [7.862, 6.972, 13.566], [7.974, 10.105, 13.205], [8.656, 5.58, 6.452], [8.335, 4.276, 18.965], [0.212, 9.227, 6.852], [0.061, 3.303, 11.648], [4.4, 2.756, 8.829], [9.366, 2.612, 12.53], [8.275, 7.118, 6.933], [8.716, 7.394, 10.06], [1.546, 9.018, 10.862], [4.267, 8.167, 5.49], [3.259, 9.254, 6.24], [3.869, 7.798, 8.608], [1.657, 8.867, 6.129], [5.261, 3.991, 6.243], [7.193, 2.31, 14.092], [8.159, 6.228, 11.056], [4.295, 7.52, 15.052], [4.216, 2.88, 5.618], [4.14, 4.702, 15.001], [3.78, 6.137, 15.741], [7.207, 6.038, 12.396], [3.622, 3.128, 10.213], [1.594, 2.156, 6.012], [10.28, 0.24, 6.365], [2.362, 7.375, 9.036], [4.828, 7.843, 9.915], [3.54, 7.808, 12.163], [8.092, 7.309, 8.553], [8.375, 1.548, 9.591], [0.276, 9.868, 17.535], [6.914, 2.712, 11.438], [3.715, 9.208, 7.81], [7.792, 2.994, 12.766], [8.404, 8.769, 10.862], [5.203, 6.975, 6.169], [7.635, 4.594, 12.975], [8.313, 3.641, 8.137], [6.648, 0.171, 10.913], [7.332, 9.548, 11.834], [0.012, 2.103, 8.163], [10.334, 7.184, 9.989], [4.516, 6.73, 7.609], [3.172, 1.799, 6.289], [5.078, 5.465, 5.543], [3.427, 1.845, 7.9], [1.369, 2.35, 11.477], [9.944, 3.628, 10.189], [3.462, 0.288, 5.733], [4.916, 3.97, 7.855], [4.576, 5.857, 17.113], [5.731, 9.532, 20.604], [9.313, 2.744, 9.031], [2.977, 2.686, 11.663], [0.502, 9.185, 8.471], [1.48, 3.384, 15.892], [4.347, 4.27, 22.697], [1.871, 2.515, 24.455], [4.68, 6.02, 24.509], [9.93, 2.513, 24.51], [1.871, 6.018, 24.456], [8.213, 2.51, 20.837], [9.526, 5.95, 19.257], [3.237, 9.517, 22.982], [7.12, 9.519, 24.454], [5.825, 7.766, 24.084], [0.573, 4.262, 24.085], [4.347, 0.768, 22.698], [1.82, 7.768, 22.497], [0.572, 7.764, 24.084], [0.419, 9.683, 20.308], [4.392, 9.44, 16.943], [0.576, 0.763, 24.085], [8.488, 9.516, 22.982], [2.8, 7.749, 18.699], [5.684, 5.885, 20.481], [9.6, 0.765, 22.697], [4.303, 2.446, 19.127], [7.07, 7.764, 22.497], [6.93, 1.638, 16.531], [1.871, 9.515, 24.455], [2.984, 2.483, 20.825], [7.121, 6.019, 24.457], [8.195, 6.019, 20.877], [2.967, 9.48, 20.778], [6.883, 4.191, 20.39], [8.507, 0.774, 18.969], [3.068, 0.74, 18.858], [1.594, 7.846, 20.38], [1.651, 4.277, 20.364], [3.236, 6.02, 22.982], [5.822, 0.766, 24.085], [4.679, 9.516, 24.509], [7.118, 2.515, 24.454], [4.371, 9.591, 18.988], [9.324, 9.384, 18.98], [9.93, 6.014, 24.507], [1.82, 4.267, 22.499], [2.163, 6.299, 15.928], [8.486, 2.513, 22.983], [8.487, 6.014, 22.982], [4.677, 2.52, 24.51], [8.486, 9.221, 16.906], [5.692, 2.507, 20.651], [9.927, 7.739, 15.202], [9.597, 4.262, 22.698], [4.318, 2.6, 16.951], [3.237, 2.519, 22.982], [7.07, 0.766, 22.498], [1.935, 9.611, 15.748], [5.822, 4.268, 24.086], [9.558, 2.588, 19.098], [7.067, 4.268, 22.499], [8.123, 7.581, 18.819], [1.82, 0.769, 22.497], [9.598, 7.765, 22.695], [6.771, 7.732, 20.399], [8.221, 9.404, 20.773], [2.97, 6.147, 20.817], [6.909, 0.763, 20.366], [0.786, 1.553, 18.529], [4.348, 7.768, 22.696], [9.93, 9.514, 24.509], [1.652, 0.843, 20.335], [0.485, 6.01, 20.665], [4.196, 6.116, 19.106], [5.589, 0.773, 18.822], [4.618, 10.173, 14.323], [9.975, 4.916, 14.882], [10.095, 6.279, 13.48], [1.137, 7.624, 13.049], [9.96, 0.686, 15.114], [6.06, 8.608, 12.152], [0.396, 4.758, 12.245], [6.498, 8.842, 15.429], [9.624, 2.693, 16.976], [7.842, 0.452, 15.209], [1.126, 8.068, 16.688], [3.794, 1.377, 12.253], [9.611, 6.056, 17.143], [0.988, 1.172, 16.427], [0.189, 7.685, 18.804], [2.767, 3.484, 14.556], [3.011, 3.831, 12.788], [5.873, 3.665, 16.414], [0.383, 4.379, 18.667], [0.428, 2.605, 20.666], [7.112, 5.369, 16.073], [5.786, 3.951, 18.577], [10.449, 4.322, 16.618], [3.181, 4.272, 19.023], [7.947, 7.316, 16.261], [5.428, 7.779, 18.86]]}, "structure_after_r2SCAN": {"cell_angstrom": [10.5, 10.5, 30.0], "elements": "Si Si O O O O Si Si O Si Si Si O O Si O O O O O Si Si Si O Si Si O O Si Si O Si O O O O O Si Si O O O O O O O O O O O Si O Si O O O Si O O O Si O O O O O O O O Si Si O O O O O O O O Hf Hf O Hf Hf O O Hf O O Hf Hf O O O Hf O O O O O O O Hf O O Hf Hf Hf Hf O O Hf Hf O O O Hf Hf O O O O O O Hf O O Hf Hf O O O O Hf O O Hf O O O Hf O Hf O O O Pa O O O O O O Pa Pa O O Pa O Ga O Pa O O O O Ga O Pa O", "tags": "01010001011101111101010101100000111011110001101110110101101000011001101012222211222222211221121212121111111222211221222111212212121221111122111111111111111111111111111111", "positions_angstrom": [[0.085, 1.847, 6.561], [1.082, 8.197, 9.589], [5.733, 1.923, 9.224], [2.342, 10.046, 13.093], [9.48, 2.924, 5.93], [9.494, 8.159, 6.501], [8.336, 3.964, 6.557], [2.19, 8.692, 12.274], [6.788, 7.422, 6.271], [3.442, 0.612, 13.578], [6.911, 1.641, 10.261], [4.964, 9.124, 15.414], [6.843, 3.628, 5.982], [5.668, 6.21, 11.957], [5.007, 7.644, 11.51], [2.809, 1.695, 14.619], [7.903, 7.031, 13.587], [8.006, 10.188, 13.156], [8.656, 5.58, 6.452], [8.476, 4.36, 18.882], [0.212, 9.227, 6.852], [0.085, 3.381, 11.627], [4.4, 2.756, 8.829], [9.387, 2.699, 12.509], [8.275, 7.118, 6.933], [8.724, 7.442, 10.052], [1.594, 9.083, 10.826], [4.267, 8.167, 5.49], [3.259, 9.254, 6.24], [3.869, 7.798, 8.608], [1.657, 8.867, 6.129], [5.261, 3.991, 6.243], [7.204, 2.345, 14.004], [8.18, 6.304, 11.084], [4.426, 7.634, 14.953], [4.216, 2.88, 5.618], [4.252, 4.828, 14.888], [3.872, 6.254, 15.625], [7.22, 6.111, 12.416], [3.621, 3.178, 10.185], [1.594, 2.156, 6.012], [10.28, 0.24, 6.365], [2.362, 7.375, 9.036], [4.84, 7.861, 9.91], [3.571, 7.868, 12.165], [8.092, 7.309, 8.553], [8.387, 1.544, 9.596], [0.399, 9.964, 17.442], [6.949, 2.81, 11.374], [3.715, 9.208, 7.81], [7.812, 3.076, 12.712], [8.398, 8.842, 10.806], [5.203, 6.975, 6.169], [7.652, 4.663, 12.969], [8.313, 3.641, 8.137], [6.616, 0.236, 10.936], [7.344, 9.607, 11.806], [0.012, 2.103, 8.163], [10.344, 7.231, 10.027], [4.516, 6.73, 7.609], [3.172, 1.799, 6.289], [5.078, 5.465, 5.543], [3.427, 1.845, 7.9], [1.392, 2.428, 11.497], [9.957, 3.659, 10.164], [3.462, 0.288, 5.733], [4.916, 3.97, 7.855], [4.637, 5.954, 17.011], [5.894, 9.633, 20.517], [9.313, 2.744, 9.031], [3.002, 2.757, 11.639], [0.502, 9.185, 8.471], [1.594, 3.551, 15.835], [4.508, 4.368, 22.603], [2.031, 2.613, 24.361], [4.84, 6.118, 24.414], [10.09, 2.611, 24.415], [2.032, 6.115, 24.361], [8.37, 2.611, 20.745], [9.674, 6.042, 19.179], [3.398, 9.615, 22.888], [7.28, 9.616, 24.359], [5.986, 7.864, 23.989], [0.734, 4.36, 23.99], [4.508, 0.866, 22.604], [1.98, 7.866, 22.402], [0.733, 7.862, 23.989], [0.576, 9.783, 20.2], [4.488, 9.509, 16.882], [0.736, 0.861, 23.99], [8.648, 9.614, 22.887], [2.883, 7.811, 18.558], [5.832, 5.976, 20.407], [9.76, 0.862, 22.603], [4.439, 2.545, 19.036], [7.231, 7.861, 22.402], [7.061, 1.823, 16.457], [2.031, 9.613, 24.361], [3.14, 2.578, 20.726], [7.282, 6.117, 24.362], [8.347, 6.135, 20.773], [3.124, 9.559, 20.666], [7.027, 4.293, 20.303], [8.658, 0.873, 18.895], [3.216, 0.849, 18.772], [1.737, 7.94, 20.287], [1.797, 4.371, 20.287], [3.397, 6.117, 22.888], [5.983, 0.864, 23.99], [4.84, 9.614, 24.414], [7.278, 2.613, 24.359], [4.519, 9.703, 18.926], [9.45, 9.488, 18.9], [10.091, 6.112, 24.412], [1.98, 4.364, 22.404], [2.262, 6.453, 15.792], [8.647, 2.611, 22.889], [8.648, 6.112, 22.887], [4.838, 2.618, 24.416], [8.58, 9.356, 16.832], [5.848, 2.611, 20.542], [10.016, 7.767, 15.165], [9.758, 4.36, 22.604], [4.448, 2.75, 16.864], [3.398, 2.616, 22.887], [7.23, 0.864, 22.403], [2.04, 9.759, 15.716], [5.983, 4.366, 23.991], [9.708, 2.684, 19.046], [7.228, 4.366, 22.405], [8.237, 7.663, 18.677], [1.98, 0.866, 22.403], [9.759, 7.863, 22.6], [6.91, 7.817, 20.312], [8.378, 9.476, 20.672], [3.125, 6.262, 20.712], [7.055, 0.867, 20.279], [0.903, 1.602, 18.463], [4.509, 7.866, 22.601], [10.09, 9.612, 24.414], [1.803, 0.938, 20.25], [0.634, 6.118, 20.579], [4.34, 6.187, 19.027], [5.734, 0.865, 18.736], [4.672, 10.303, 14.289], [9.994, 4.99, 14.802], [10.127, 6.368, 13.418], [1.161, 7.698, 12.996], [9.989, 0.778, 15.108], [6.098, 8.638, 12.144], [0.428, 4.847, 12.21], [6.6, 9.008, 15.377], [9.829, 2.781, 16.903], [7.875, 0.561, 15.147], [1.288, 8.206, 16.665], [3.827, 1.451, 12.223], [9.762, 6.132, 17.082], [1.033, 1.31, 16.363], [0.302, 7.797, 18.714], [2.858, 3.598, 14.501], [3.091, 3.921, 12.735], [5.978, 3.845, 16.358], [0.517, 4.466, 18.611], [0.579, 2.699, 20.596], [7.199, 5.533, 16.087], [5.893, 4.113, 18.491], [10.568, 4.462, 16.529], [3.304, 4.36, 18.941], [8.09, 7.446, 16.232], [5.524, 7.869, 18.809]]}, "run_times": ["melt and quench of 2 cells with the learned potential PET-MAD, 64 runs (170 atoms): 2,707 to 6,638 s each on 4 vCPUs (AMD EPYC, Intel Xeon).", "r²SCAN relaxation, 128 runs (170 atoms): 291 to 1,567 s each on 16 vCPUs (AMD EPYC, Intel Xeon).", "HSE06 single point, 4 runs (170 atoms): 476 to 1,054 s each on 16 vCPUs (AMD EPYC, Intel Xeon)."]}